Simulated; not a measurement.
{"step": "RuCl(CO)* → RuCl* + CO*", "covered_by": "C*, 6 in the cell, or 5.6 a nm²", "face": "RuAl(100)", "about": "Part of a network of reactions for the thermal atomic layer deposition of RuAl on itself. The slab was cut from the crystal at rev-vdW-DF2's lattice (a = 2.993 Å), and is 8.8 Å thick, with its lowest 57% of atoms held and Al outermost. In rev-vdW-DF2 it had the lowest surface energy of 8 endings of 5 low-index faces that aren't polar, each in its smallest cell, at chemical potentials midway between those of the film's equilibria with its two neighbouring solids. In rev-vdW-DF2's tests of this slab with Cl, CO and an adatom, a finer k-mesh than the energies' moved an energy of adsorption by up to 0.02 eV (0.9%), a wider cell (where the site was the same) by 0.02 eV (0.9%), and more held layers by 0.02 eV (1.2%), where the percentages are of those energies' mean size.", "method": "Plane-wave PAW DFT in our DFT code. rev-vdW-DF2 made the structures and vibrations, from starts that learned potentials proposed, and r²SCAN+rVV10, optB88-vdW and RPBE are single points on those structures. optB88-vdW is close kin to rev-vdW-DF2, so their agreement shows little. RPBE has no dispersion, so it binds large fragments too weakly, to the slab and to each other. A star marks what is adsorbed. Energies are electronic, with no zero-point energy unless they say so. PET-MAD ran with D3 dispersion. The slab is Al48Ru36, with its lowest 48 atoms held, in a cell of 1.07 nm² by 25 Å, with a dipole correction. Its k-mesh is 2×2 shifted for structures and 3×3 for energies, which are extrapolated from a Gaussian smearing of 0.2 eV. Each energy had a search for lower electronic states. rev-vdW-DF2's also tested for a magnet, and the other methods have spin only where it found one. In a bond or a structure the slab's atoms are marked (s) and the layer's (l), and z is from the slab's highest atom under the layer alone. Atoms count as bonded within 1.22 times the sum of their covalent radii plus 0.1 Å, and hollows of different stacking aren't told apart. Wavenumbers are with the slab held still, so by the reduced mass the stretch of a bond to one of its atoms is too low, by up to about half where that atom is much the lighter. The layer is held still too, so the stretch of a heavy atom's bond to one of its light atoms can be several times too low. The layer's copies are spectators, and whatever the equation names is added to them. Every structure has that same count, which stay whole on the slab but are arranged anew, and its energy is taken against the layer alone, as its own search arranged it, which needn't be the lowest way. What is added can squeeze the spectators into the rest of a small cell, which can cost more than on a wide face at this coverage. Only a metal atom that is added, bare or in a complex, may bond to spectators, and not if one of its ligands is their like. Any other bond to one counts as another species, and so as another step. Whether such a layer would form, or last at a process's temperature, isn't tested here. Each reactant and product is at its lowest found, in a cell of its own with the whole layer.", "the_layer_alone_in_rev-vdW-DF2": {"copies_by_their_bonds": {"C to 4 Al and 1 Ru": 4, "C to 2 Al and 2 Ru": 2}, "copies_under_a_slab_atom": 2, "it_rebuilds_the_face": "It moves atoms of the slab by up to about 1.1 Å."}, "search": "The learned potential PET-MAD began 18 scans and 40 guesses with the bonds half made, tried tops in 80 further arrangements of the spectators, and refined the lowest. DFT tried 2 of its lowest paths, and a lower one may exist. Moves between sites, of the spectators too, are taken to be faster than the step.", "known_errors": ["Against 15 barriers of small molecules on Ru, Rh, Ir and NiAl, derived from measurements (three are those of functionals that match molecular beams, one of them RPBE), the mean absolute error was 0.41 eV (46% of the mean size) in rev-vdW-DF2, 0.50 (55%) in r²SCAN+rVV10, 0.35 (39%) in optB88-vdW and 0.16 (18%) in RPBE. On average rev-vdW-DF2 put the 7 from the gas 0.56 eV (77%) too low, the 5 splittings on the surface 0.29 eV (31%) too low and the 3 recombinations 0.28 eV (22%) too high. In rev-vdW-DF2, 29 differences between them of over 0.2 eV (0.87 on average) were 58% off, and 86% had the right sign. So rev-vdW-DF2 missed our pass mark (0.2 eV and 25%, with differences under 50% off and 85% right in sign). RPBE met it. Trends between faces are barely tested. No measured case had a halogen, a precursor or a large ligand, or was on Mo or a silicide.", "In all 26 whole reactions that were checked against tabulated enthalpies (of metal halides, carbonyls and RuO₄), all four methods put the way from the gaseous precursor to the film too far uphill, by a mean 1.6 to 1.9 eV a molecule (47% to 57% of the mean size). Their spread doesn't show this error, and how it's shared among the steps is unknown.", "That check is of clean faces. Among spectators only two values were checked, water's binding among O on Ru and CO's barrier to burning among O on Rh (with 0.44 of a layer, against the measured 0.5), and the mean absolute error was 0.18 eV (20% of the mean size) in rev-vdW-DF2, 0.33 (37%) in r²SCAN+rVV10, 0.18 (21%) in optB88-vdW and 0.27 (30%) in RPBE. These are too few for a pass.", "A lower arrangement may exist. A fragment that is no step's reactant has seldom had such a start.", "Of 161 random states and tops on covered faces, a search twice as long from another seed found one lower by over 0.1 eV for 29 (18%), by 1.12 eV at most, and only a higher one for 25. It found one for 1 of the 2 that had none.", "In 14 random cases with no spin in the narrower cells, VASP's r²SCAN+rVV10 gave the saddles' heights over their two ends within 0.008 eV of this program's on average (1.0% of their mean size), and 0.04 eV at worst."], "outcome": "The top is a saddle that was converged on DFT's forces, with a negative curvature along its mode. DFT relaxations from its two sides gave the structures before and after it. Those could stop at 0.05 eV/Å, so either may be a shelf and no true minimum.", "top_above_the_reactants_eV": {"covered": {"rev-vdW-DF2": 1.5, "r²SCAN+rVV10": 1.66, "optB88-vdW": 1.5, "RPBE": 1.54, "range": "0.16 eV, 10% of their mean size (0.16 eV without RPBE)"}, "clean": {"rev-vdW-DF2": 1.6, "r²SCAN+rVV10": 1.68, "optB88-vdW": 1.64, "RPBE": 1.66}}, "top_above_the_products_eV": {"covered": {"rev-vdW-DF2": 1.22, "r²SCAN+rVV10": 1.5, "optB88-vdW": 1.22, "RPBE": 1.43, "range": "0.28 eV, 21% of their mean size (0.28 eV without RPBE)"}, "clean": {"rev-vdW-DF2": 0.36, "r²SCAN+rVV10": 0.24, "optB88-vdW": 0.48, "RPBE": 0.65}}, "reaction_energy_eV": {"covered": {"rev-vdW-DF2": 0.28, "r²SCAN+rVV10": 0.16, "optB88-vdW": 0.28, "RPBE": 0.11, "range": "0.17 eV, 82% of their mean size (0.12 eV without RPBE)", "signs": "agree"}, "clean": {"rev-vdW-DF2": 1.24, "r²SCAN+rVV10": 1.44, "optB88-vdW": 1.16, "RPBE": 1.01}}, "rise_of_the_top_from_the_clean_face_eV": {"rev-vdW-DF2": -0.24, "r²SCAN+rVV10": -0.49, "optB88-vdW": -0.11, "RPBE": 0.2, "range": "0.69 eV, 265% of their mean size (0.38 eV without RPBE)", "signs": "differ, but only by RPBE's"}, "rates": {"about": "By transition-state theory, at kT/h over the highest in free energy of the top and the two sides, with no tunnelling, diffusion or count of equivalent paths. Where two fragments meet, a constant is per site, and is to be multiplied by both coverages. The adsorbate's atoms vibrate harmonically on a rigid slab, with imaginary modes and those under 50 cm⁻¹ raised to that, which understates the entropy of what is loosely bound. They leave out the layer's own vibrations and the entropy of its arrangements.", "°C": [200, 300, 400], "forward": {"rev-vdW-DF2_zero_point_change_to_the_top_eV": -0.04, "rev-vdW-DF2_prefactor_over_the_top_at_300_°C_per_s": "3.4e+12", "log10_rate_constant_per_s": {"rev-vdW-DF2": [-3.1, -0.3, 1.6], "r²SCAN+rVV10": [-4.7, -1.7, 0.4], "optB88-vdW": [-3.1, -0.3, 1.6], "RPBE": [-3.5, -0.6, 1.3], "range": [1.6, 1.4, 1.2], "range_without_RPBE": [1.6, 1.4, 1.2]}}, "backward": {"rev-vdW-DF2_zero_point_change_to_the_top_eV": -0.05, "rev-vdW-DF2_prefactor_over_the_top_at_300_°C_per_s": "1.3e+12", "log10_rate_constant_per_s": {"rev-vdW-DF2": [-0.4, 1.8, 3.4], "r²SCAN+rVV10": [-3.3, -0.6, 1.3], "optB88-vdW": [-0.4, 1.8, 3.3], "RPBE": [-2.6, 0.0, 1.8], "range": [2.9, 2.4, 2.1], "range_without_RPBE": [2.9, 2.4, 2.1]}}}, "in_rev-vdW-DF2": {"apart": {"RuCl(CO)*": "Ru to 4 Al; C to 1 Al; O to 1 Al; Cl to 1 Al", "RuCl*": "Ru to 4 Al and 1 Ru; Cl to 1 Al; Ru to a spectator's C", "CO*": "C to 1 Ru"}, "along_the_path": {"before": {"eV_against_the_top_on_the_structures_mesh": -0.56, "parting_Ru1–C2_Å": 1.98, "bonded": "Ru to 2 Al and 1 Ru; C to 3 Al and 1 Ru; O to 1 Al; Cl to 1 Al; Ru to a spectator's C"}, "top": {"eV_against_the_top_on_the_structures_mesh": 0.0, "parting_Ru1–C2_Å": 2.69, "bonded": "Ru to 4 Al and 1 Ru; C to 4 Al and 1 Ru; O to 1 Al; Cl to 1 Al; Ru to a spectator's C"}, "after": {"eV_against_the_top_on_the_structures_mesh": -0.05, "parting_Ru1–C2_Å": 3.21, "bonded": "Ru to 4 Al and 1 Ru; C to 3 Al and 1 Ru; O to 1 Al; Cl to 1 Al; Ru to a spectator's C"}}, "at_the_top": {"bonds_to_the_slab_Å": {"Ru1–Al(s)": [2.58, 2.6, 2.69, 2.86], "Ru1–Ru(s)": [2.81], "C2–Ru(s)": [2.03], "C2–Al(s)": [2.05, 2.42, 2.49, 2.5], "O3–Al(s)": [1.92], "Cl4–Al(s)": [2.35]}, "own_bonds_Å": {"C2–O3": 1.31, "Ru1–Cl4": 2.5}, "bader_charge_e": -2.66, "bader_charges_e": {"Ru1": -0.33, "C2": -0.33, "O3": -1.26, "Cl4": -0.74}, "work_function_eV": {"the_layer_alone": 4.41, "with_it": 4.77}, "wavenumbers_cm-1": "106i 75 105 138 149 221 259 269 347 367 453 1199", "to_the_nearest_spectators_Å": ["Ru1–C(l) 1.88", "O3–C(l) 3.31", "C2–C(l) 3.79"], "structure_Å": "Ru1 0.00 0.00 0.50; C2 1.58 2.12 -0.01; O3 2.61 2.20 0.80; Cl4 0.63 -2.17 1.57; Ru(s) 0.05 -0.46 -2.27; Al(s) 0.55 -2.51 -0.76; Al(s) -0.43 2.46 -0.22; Al(s) 2.15 -0.13 -0.92; Al(s) -2.18 -1.07 -0.67; Ru(s) 1.71 2.13 -2.03; Al(s) 1.40 4.45 -0.90; Al(s) 3.92 2.34 -0.60; C(l) -1.05 0.64 -0.92; C(l) 5.78 2.72 0.00; C(l) -1.60 4.10 -0.54"}}, "doubts": ["Some of these results are doubtful; see the notes after them."], "notes_on_the_results": {"doubts": ["RuCl(CO)*, with the layer, moves an atom of the slab by about 1.23 Å, so it doesn't simply lie on the face as that was cut.", "RuCl*, with the layer, moves an atom of the slab by about 1.17 Å, so it doesn't simply lie on the face as that was cut.", "CO*, with the layer, moves an atom of the slab by about 1.15 Å, so it doesn't simply lie on the face as that was cut.", "The top, with the layer, moves an atom of the slab by about 1.2 Å, so it doesn't simply lie on the face as that was cut.", "In rev-vdW-DF2 the minimum just after the top is shallow, and lies about 1.17 eV above the products' own states. The way on from there wasn't followed, so the barrier may be too low."]}, "run_times": ["a search for a fragment's layers with the learned potential PET-MAD (98 atoms): 721 s on 16 vCPUs (AMD EPYC).", "anneals by molecular dynamics, and relaxations with a learned potential, and not DFT (90 atoms): 89 s on one shared H100.", "relaxations with a learned potential, and not DFT (90 atoms): 2 s on one shared H100.", "rev-vdW-DF2 relaxation of a slab in our DFT code, 4 runs (90 atoms): 45 to 189 s each on 16 vCPUs (AMD EPYC, Intel Xeon).", "rev-vdW-DF2 single point on a slab in our DFT code, with a search for lower electronic states, 4 runs (90 to 94 atoms): 26 to 518 s each on 16 vCPUs (AMD EPYC, Intel Xeon).", "a search for a fragment's poses with the learned potential PET-MAD (88 atoms): 343 s on 16 vCPUs (AMD EPYC).", "a search for a step's saddles with the learned potential PET-MAD, 2 runs (88 to 94 atoms): 1,135 to 1,264 s each on 16 vCPUs (AMD EPYC).", "a search for a fragment's poses among spectators with the learned potential PET-MAD (94 atoms): 433 s on 16 vCPUs (Intel Xeon).", "rev-vdW-DF2 search for a saddle and its ends in our DFT code, with the learned potential PET-MAD choosing the steps (94 atoms): 2,010 s on 16 vCPUs (AMD EPYC).", "r²SCAN+rVV10 single point on a slab in our DFT code, with a search for lower electronic states, 2 runs (90 to 94 atoms): 130 to 176 s each on 16 vCPUs (Intel Xeon).", "optB88-vdW single point on a slab in our DFT code, with a search for lower electronic states, 2 runs (90 to 94 atoms): 95 to 101 s each on 16 vCPUs (Intel Xeon).", "RPBE single point on a slab in our DFT code, with a search for lower electronic states, 2 runs (90 to 94 atoms): 42 to 56 s each on 16 vCPUs (AMD EPYC, Intel Xeon).", "rev-vdW-DF2 force constants of an adsorbate by finite differences in our DFT code (94 atoms): 449 s on 16 vCPUs (AMD EPYC)."]}